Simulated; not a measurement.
{"formula": "CrS2", "space_group": "P-3m1", "property": "one free layer's structure and bands, and the energy to peel it off the crystal", "method": {"name": "r²SCAN+rVV10", "program": "dft", "known_error": "Layers with moments or a Hubbard U are all but untested against measurement, and in our tests of r²SCAN+rVV10 on others its exfoliation energies lay within the wide scatter of measurements for three crystals and 35% under the one measurement for a fourth, and of gapless layers only graphene has been compared, whose work function it put 0.3 eV too low."}, "notes": ["Energies are for each Å² that the layer has in the crystal.", "The layer's values leave out spin–orbit coupling.", "The free layer keeps the order of spins that it has within the crystal, and no other was tried.", "r²SCAN can give a metal moments that the real one lacks, so the layer's may be false, and so may the bands that it has with them.", "The shortest contact between the crystal's layers is S–S.", "The layer was relaxed with about 14 Å of vacuum between its images, keeping its symmetry, and wasn't tested for distortions or unstable vibrations. Its cell is converged to about 0.3% by its stress, with any steps made between relaxations in fixed cells.", "The space group and the ground state are the bulk crystal's, as are the sizes of the errors in the later notes, though their warnings about the method hold for the layer too.", "The remaining notes are on the crystal's structure and ground state.", "Without a U, r²SCAN+rVV10 can turn an insulating sulfide or selenide with moments into a metal, as r²SCAN did GaV₄S₈ in our tests, though most such metals had no gap in HSE06 either.", "r²SCAN+rVV10 can give a metal moments that are too large, or that the real one lacks, and can choose the wrong order."], "structure": {"free_layer": {"layer_group_in_its_standard_setting": "p-3m1", "cell": {"a": 3.29, "b": 3.29, "gamma": 120.0}, "columns": ["element", "x", "y", "height_Å", "moment_within_its_sphere_μB"], "atoms": [["Cr", 0.0, 0.0, 0.0, 2.38], ["S", 0.3333, 0.6667, -1.382, -0.21], ["S", 0.6667, 0.3333, 1.382, -0.21]], "relaxed_in": "r²SCAN+rVV10"}, "bulk_crystal": {"cell": {"a": 3.35, "c": 5.318}, "sites": [["Cr", "1a", 0, 0, 0], ["S", "2d", "1/3", "2/3", 0.2515]], "relaxed_in": "r²SCAN+rVV10", "starting_structure": "a calculated one from the Materials Project"}}, "values": {"exfoliation_energy_meV_per_Å2": 31.3, "exfoliation_energy_meV_per_atom": 101, "layer_band_gap_eV": 0.0, "layer_states_at_fermi_level_per_eV_per_atom": 0.71, "layer_work_function_eV": 6.44, "layer_magnetic_order": "ferromagnetic", "layer_net_moment_μB_per_formula_unit": 2.1, "layer_thickness_between_outermost_nuclei_Å": 2.76, "layer_strain_when_freed_percent": -1.8, "layer_spacing_in_the_crystal_Å": 5.32, "shortest_contact_between_layers_Å": 3.28}, "ground_state": {"method": "r²SCAN+rVV10", "program": "dft", "energy_above_hull_meV_per_atom": 120, "magnetic_order": "ferromagnetic"}, "run_times": {"this_property": ["r²SCAN+rVV10 single point, 5 runs (3 atoms, 3,757 k-points, spin-polarised): 8 to 25 s each on 16 vCPUs (AMD EPYC), summing to 73 s.", "r²SCAN+rVV10 single point, 2 runs (3 atoms, 289 k-points, spin-polarised, cell with vacuum): 10 to 12 s each on 4 vCPUs (AMD EPYC).", "r²SCAN+rVV10 relaxation in a fixed cell, 3 runs (3 atoms, 289 k-points, spin-polarised, cell with vacuum, 4 steps): 6 to 7 s each on 16 vCPUs (AMD EPYC), summing to 19 s.", "r²SCAN+rVV10 single point with band energies (3 atoms, 289 k-points, bands at 172 k-points, spin-polarised, cell with vacuum): 15 s on 16 vCPUs (AMD EPYC).", "Together these used 30 vCPU-minutes."]}}